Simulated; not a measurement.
{"material": "amorphous SiO₂/largely crystalline HfO₂ with an oxide layer of 75% Ti and 25% Tb", "family": "dipole layers between amorphous silica and largely crystalline hafnia", "design": {"dopant": "Tb", "codopant": "Ti", "share": 75}, "added_cations_1e14_per_cm2": {"Tb": 1.81, "Ti": 5.44}, "method": "Learned potentials made this structure. NEP89 quenched the two films, and PET-MAD relaxed them, and then, with every mass set to 25 u, melted the middle of the stack at 5000 K, held it at 3200 K for 4.5 ps, cooled it to 1400 K in 9 ps and then to 100 K, and relaxed it. r²SCAN in our DFT code at 500 eV (PAW, Γ point, dipole correction) then relaxed it for up to 12 steps, towards 0.12 eV/Å. Atoms tagged 0 stayed where the potentials put them, and those tagged 2 moved as one body. The undoped stacks' and crystalline oxides' values were calculated beforehand in our DFT code, with the same PAW files. A threshold shift is the vacuum step of a blank, which is the same stack with a layer of HfO₂, less this stack's. The learned potential is poor for open 4f shells, so it melted Y in place of Tb, and only the DFT relaxation tells the two apart. There Tb is trivalent, with its 4f electrons held in the core, so their levels are left out of the gap.", "check_against_measurements": "This method missed its check: for six elements, differences between mean shifts were 0.32 V off, where 0.25 was allowed and predicting no change gives 0.44. That supports a large change's direction, and not its size. The other quantities are unchecked. No measured shift was compared for Tb. Measured with Ti alone, in other stacks: about +0.25 V for 1 nm of its oxide (Maeng et al., Applied Physics Letters 96, 082905, 2010).", "limits": "There is no silicon channel, gate metal or fixed charge, and the layer was put at the interface by hand. The potentials have no explicit long-range electrostatics. PET-MAD's energies favour large dipoles more than r²SCAN's do, so it probably exaggerates differences between layers. The slab's free faces can set its gap. The melt's height is fixed by an assumed volume for each oxide, which the added thickness mostly repeats.", "note": "This is one small glass. Its step scatters from glass to glass by 0.6 to 1.2 V, depending on the layer, so only the mean of many is a prediction. A state's shares are as our DFT code divides it among the atoms, and another division would give other shares.", "caution": "Some of these results are doubtful; see the notes after them.", "zero_of_the_shifts": "The blank only adds HfO₂ to HfO₂, which should shift nothing, yet its vacuum step lies 0.26 ± 0.05 V from that of the stack with no layer, for an unknown cause. So the zero of these shifts is unsure by about that much, and those from the blank were mostly more negative than the measured ones. This layer's mean shift is negative from the blank and positive from the stack with no layer, so the calculation doesn't show which way it moves a threshold.", "threshold_shift_of_all_cells_V": {"mean": -0.127, "standard_error": 0.06, "cells": 128, "mean_from_the_stack_with_no_layer": 0.138}, "r2SCAN": {"vacuum_step_hafnia_less_silica_eV": -1.896, "slab_gap_eV": 3.019, "highest_filled_state_shares": {"O": 0.94, "Si": 0.03, "Hf": 0.01, "Ti": 0.01, "Tb": 0.01}, "lowest_empty_state_shares": {"O": 0.18, "Si": 0.0, "Hf": 0.04, "Ti": 0.78, "Tb": 0.0}, "threshold_shift_V": 0.607, "largest_force_left_eV_per_angstrom": 0.265, "dopants": {"Tb": {"effective_coordination_number": 5.86, "oxygen_bond_angstrom": 2.329, "share_of_its_oxygens_on_Si": 0.2, "share_of_its_oxygens_on_Hf": 0.4}, "Ti": {"effective_coordination_number": 4.01, "oxygen_bond_angstrom": 1.854, "share_of_its_oxygens_on_Si": 0.3, "share_of_its_oxygens_on_Hf": 0.52}}, "Si_O_Si_bridges": 44, "oxygens_on_one_Si": 8, "O_O_bonds": 0}, "structure_from_the_learned_potentials": {"cell_angstrom": [10.5, 10.5, 29.0], "elements": "O O O Si O Si Si Si Si O O O Si O O Si O O Si O Si O O Si O Si O Si O Si O O O O O Si O O Si O Si O O O O O O Si O O O O O O O Si O Si Si Si Si O Si O O O O O Si O O O O Hf O Hf Hf O O O O O O O O O Hf Hf O O O Hf O Hf O O O O Hf O Hf O O O Hf O Hf Hf O O O O Hf Hf Hf O Hf Hf O Hf O O O Hf Hf Hf O O O Hf O Hf O O O O O O O O Hf O O O O Ti O Ti O O O Ti O O Tb O O Ti O Ti O O O Ti Tb O O", "tags": "10100111100101111100001100001000111111010101001000010001111010110101010022122122122221112121112222212211211121221221111211112212122111212111122211111111111111111111111", "positions_angstrom": [[1.092, 4.268, 10.537], [8.64, 5.703, 7.568], [2.341, 9.772, 9.12], [5.654, 4.928, 6.758], [6.681, 10.021, 8.868], [5.943, 0.923, 9.132], [0.854, 3.835, 12.076], [2.481, 5.084, 14.362], [1.803, 4.914, 9.27], [6.353, 4.644, 8.205], [8.553, 8.902, 7.45], [1.648, 2.417, 12.371], [1.719, 0.686, 8.549], [7.129, 4.174, 11.93], [9.739, 3.778, 12.196], [9.207, 10.244, 11.372], [4.539, 0.859, 10.013], [10.311, 0.79, 11.817], [2.967, 1.622, 5.98], [2.766, 3.223, 5.669], [8.082, 9.222, 8.947], [2.188, 3.916, 8.038], [7.929, 7.889, 9.88], [1.375, 1.013, 11.502], [8.873, 7.211, 5.421], [7.969, 4.474, 8.415], [9.904, 9.843, 5.409], [2.728, 4.519, 6.623], [3.25, 3.633, 14.501], [0.227, 0.651, 5.95], [0.451, 7.987, 6.791], [4.494, 1.259, 5.487], [5.053, 5.851, 11.507], [9.105, 10.22, 9.733], [8.586, 4.431, 9.863], [3.091, 8.389, 9.337], [1.452, 1.473, 9.921], [7.021, 8.096, 12.416], [8.563, 2.838, 6.027], [5.308, 0.624, 12.555], [8.208, 5.837, 5.997], [6.66, 1.811, 10.319], [2.876, 1.287, 7.574], [4.77, 3.124, 11.677], [8.455, 3.114, 7.641], [5.592, 3.574, 5.893], [1.431, 4.926, 13.123], [9.53, 8.482, 6.236], [0.432, 0.506, 7.566], [6.58, 5.996, 5.95], [1.726, 0.815, 5.288], [3.272, 5.409, 9.739], [4.114, 5.325, 6.884], [0.811, 6.047, 8.577], [7.326, 1.817, 5.612], [8.28, 7.689, 11.489], [2.758, 7.653, 10.874], [5.3, 1.626, 11.297], [4.045, 6.591, 10.513], [1.43, 6.865, 7.325], [5.575, 4.451, 12.197], [1.761, 5.754, 6.174], [8.577, 4.636, 11.461], [2.203, 10.273, 12.018], [8.563, 4.352, 5.341], [3.295, 6.459, 14.178], [5.712, 1.647, 7.725], [4.652, 7.797, 9.54], [5.797, 2.002, 6.155], [9.542, 8.695, 11.796], [2.737, 7.598, 7.955], [9.898, 2.016, 5.646], [8.118, 3.188, 21.899], [9.591, 10.187, 23.283], [9.519, 1.462, 19.769], [9.593, 3.187, 23.283], [1.754, 8.437, 22.18], [6.794, 8.543, 19.874], [0.387, 4.935, 23.651], [2.867, 6.687, 21.896], [9.128, 10.199, 17.957], [5.588, 6.689, 21.702], [8.446, 1.438, 23.712], [3.195, 4.937, 23.71], [8.116, 6.69, 21.9], [1.289, 3.503, 17.906], [5.496, 3.097, 19.624], [2.822, 8.491, 18.422], [0.386, 8.438, 23.654], [4.701, 8.644, 14.296], [5.587, 10.188, 21.702], [5.421, 10.208, 19.538], [2.718, 1.896, 16.543], [0.153, 6.606, 19.623], [0.34, 3.186, 21.695], [5.635, 1.437, 23.659], [2.869, 3.188, 21.895], [8.446, 8.44, 23.712], [4.341, 3.186, 23.286], [1.523, 10.176, 18.278], [7.004, 1.439, 22.187], [3.194, 1.438, 23.709], [1.611, 5.11, 15.824], [9.347, 2.864, 17.507], [7.006, 4.938, 22.186], [9.432, 8.201, 19.412], [5.607, 6.812, 19.583], [10.467, 10.01, 19.514], [0.338, 10.186, 21.696], [9.453, 4.968, 19.252], [0.338, 6.688, 21.697], [8.447, 4.94, 23.711], [7.796, 8.498, 17.805], [7.002, 8.439, 22.189], [1.756, 4.936, 22.18], [1.534, 1.677, 20.013], [2.838, 5.054, 17.713], [2.803, 1.433, 18.461], [9.195, 7.669, 16.659], [4.338, 10.187, 23.286], [1.451, 8.334, 20.048], [6.898, 4.572, 15.985], [1.449, 4.935, 20.064], [8.007, 4.788, 17.531], [1.755, 1.438, 22.179], [9.592, 6.688, 23.283], [5.972, 8.091, 16.678], [5.636, 4.937, 23.656], [6.917, 3.143, 18.213], [4.339, 6.686, 23.286], [5.59, 3.187, 21.701], [8.076, 1.392, 18.364], [6.917, 10.163, 14.765], [6.639, 10.432, 17.868], [3.194, 8.437, 23.708], [4.282, 8.551, 19.813], [0.386, 1.438, 23.651], [6.817, 1.38, 20.051], [4.299, 1.393, 19.851], [1.244, 6.783, 17.855], [0.132, 3.264, 19.59], [2.866, 10.188, 21.896], [8.115, 10.188, 21.899], [5.634, 8.437, 23.661], [0.857, 7.765, 14.825], [6.572, 9.803, 13.102], [3.996, 10.257, 17.957], [4.629, 7.312, 15.598], [0.585, 2.481, 15.021], [5.473, 4.654, 13.768], [4.319, 5.318, 16.375], [2.401, 1.915, 14.816], [8.811, 6.197, 11.772], [5.322, 2.155, 15.702], [5.063, 10.458, 15.832], [7.21, 6.504, 18.292], [2.971, 0.232, 14.601], [5.303, 3.897, 15.405], [3.266, 8.021, 16.504], [0.193, 3.576, 16.346], [3.841, 3.494, 18.54], [7.86, 0.138, 12.134], [9.627, 5.105, 16.211], [0.21, 6.84, 16.114], [2.544, 8.763, 13.54], [6.238, 4.938, 20.106], [3.785, 6.422, 18.79]]}, "structure_after_r2SCAN": {"cell_angstrom": [10.5, 10.5, 29.0], "elements": "O O O Si O Si Si Si Si O O O Si O O Si O O Si O Si O O Si O Si O Si O Si O O O O O Si O O Si O Si O O O O O O Si O O O O O O O Si O Si Si Si Si O Si O O O O O Si O O O O Hf O Hf Hf O O O O O O O O O Hf Hf O O O Hf O Hf O O O O Hf O Hf O O O Hf O Hf Hf O O O O Hf Hf Hf O Hf Hf O Hf O O O Hf Hf Hf O O O Hf O Hf O O O O O O O O Hf O O O O Ti O Ti O O O Ti O O Tb O O Ti O Ti O O O Ti Tb O O", "tags": "10100111100101111100001100001000111111010101001000010001111010110101010022122122122221112121112222212211211121221221111211112212122111212111122211111111111111111111111", "positions_angstrom": [[0.922, 4.246, 10.412], [8.64, 5.703, 7.568], [2.332, 9.795, 9.126], [5.654, 4.928, 6.758], [6.681, 10.021, 8.868], [5.96, 0.926, 9.137], [0.703, 4.004, 11.968], [2.187, 5.619, 14.091], [1.768, 4.908, 9.247], [6.353, 4.644, 8.205], [8.553, 8.902, 7.45], [1.531, 2.609, 12.326], [1.719, 0.686, 8.549], [7.045, 4.022, 11.986], [9.621, 3.83, 12.194], [9.243, 10.205, 11.454], [4.59, 0.809, 10.068], [10.469, 0.627, 11.881], [2.967, 1.622, 5.98], [2.766, 3.223, 5.669], [8.082, 9.222, 8.947], [2.188, 3.916, 8.038], [7.865, 7.888, 9.875], [1.427, 1.163, 11.436], [8.873, 7.211, 5.421], [7.969, 4.474, 8.415], [9.904, 9.843, 5.409], [2.728, 4.519, 6.623], [3.013, 4.206, 14.246], [0.227, 0.651, 5.95], [0.451, 7.987, 6.791], [4.494, 1.259, 5.487], [5.213, 5.842, 11.206], [9.062, 10.211, 9.821], [8.498, 4.467, 9.894], [3.102, 8.419, 9.304], [1.385, 1.561, 9.858], [6.917, 8.252, 12.422], [8.563, 2.838, 6.027], [5.447, 0.77, 12.694], [8.208, 5.837, 5.997], [6.685, 1.806, 10.339], [2.876, 1.287, 7.574], [4.692, 3.116, 11.625], [8.455, 3.114, 7.641], [5.592, 3.574, 5.893], [1.208, 5.264, 12.833], [9.53, 8.482, 6.236], [0.432, 0.506, 7.566], [6.58, 5.996, 5.95], [1.726, 0.815, 5.288], [3.194, 5.396, 9.824], [4.114, 5.325, 6.884], [0.811, 6.047, 8.577], [7.326, 1.817, 5.612], [8.143, 7.712, 11.488], [2.799, 7.704, 10.818], [5.328, 1.634, 11.318], [4.059, 6.621, 10.418], [1.43, 6.865, 7.325], [5.505, 4.469, 12.047], [1.761, 5.754, 6.174], [8.421, 4.638, 11.483], [2.506, 10.607, 11.856], [8.563, 4.352, 5.341], [3.04, 6.956, 13.864], [5.712, 1.647, 7.725], [4.666, 7.82, 9.442], [5.797, 2.002, 6.155], [9.462, 8.624, 11.806], [2.737, 7.598, 7.955], [9.898, 2.016, 5.646], [7.613, 4.059, 21.435], [9.087, 11.058, 22.819], [8.999, 2.325, 19.317], [9.089, 4.058, 22.82], [1.25, 9.308, 21.716], [6.337, 9.412, 19.504], [-0.117, 5.806, 23.187], [2.363, 7.558, 21.432], [8.69, 11.09, 17.473], [5.084, 7.56, 21.238], [7.942, 2.31, 23.248], [2.691, 5.808, 23.246], [7.611, 7.562, 21.436], [0.813, 4.143, 17.485], [5.031, 3.963, 19.187], [2.391, 9.271, 17.997], [-0.118, 9.309, 23.19], [4.638, 9.052, 14.21], [5.083, 11.059, 21.238], [4.968, 11.003, 19.105], [2.623, 2.7, 16.204], [-0.389, 7.476, 19.161], [-0.164, 4.058, 21.232], [5.131, 2.308, 23.195], [2.365, 4.059, 21.431], [7.942, 9.311, 23.248], [3.837, 4.057, 22.822], [1.08, 11.004, 17.809], [6.5, 2.31, 21.723], [2.69, 2.309, 23.245], [1.202, 5.732, 15.456], [8.846, 3.671, 17.025], [6.502, 5.809, 21.722], [8.99, 9.115, 18.921], [5.211, 7.723, 19.007], [10.023, 10.906, 19.039], [-0.166, 11.057, 21.233], [9.004, 5.762, 18.826], [-0.166, 7.559, 21.233], [7.943, 5.811, 23.247], [7.437, 9.369, 17.21], [6.498, 9.31, 21.725], [1.252, 5.807, 21.716], [1.01, 2.451, 19.592], [2.258, 5.823, 17.483], [2.362, 2.211, 18.08], [8.872, 8.444, 16.191], [3.834, 11.058, 22.823], [0.977, 9.175, 19.574], [6.252, 5.772, 15.711], [0.998, 5.782, 19.558], [7.581, 5.655, 17.092], [1.251, 2.309, 21.716], [9.087, 7.559, 22.819], [5.265, 8.679, 16.907], [5.132, 5.808, 23.192], [6.442, 4.03, 17.748], [3.835, 7.557, 22.822], [5.086, 4.058, 21.238], [7.567, 2.245, 17.894], [6.866, 10.144, 15.065], [6.177, 11.255, 17.435], [2.689, 9.308, 23.244], [3.798, 9.385, 19.426], [-0.118, 2.309, 23.187], [6.337, 2.252, 19.587], [3.845, 2.189, 19.414], [0.74, 7.528, 17.424], [-0.368, 4.068, 19.16], [2.362, 11.059, 21.432], [7.611, 11.06, 21.435], [5.13, 9.308, 23.197], [0.51, 8.332, 14.341], [6.624, 9.877, 13.279], [3.55, 11.006, 17.512], [4.26, 7.838, 15.55], [0.31, 3.019, 14.793], [5.269, 4.964, 13.532], [3.77, 5.949, 16.143], [2.113, 2.487, 14.531], [8.512, 6.196, 11.858], [5.293, 2.829, 15.456], [4.792, 11.159, 15.528], [7.04, 7.395, 17.932], [2.734, 0.808, 14.43], [4.921, 4.545, 15.214], [2.75, 8.713, 16.016], [-0.248, 4.267, 15.923], [3.301, 4.315, 18.292], [8.0, 0.161, 12.371], [9.183, 5.834, 15.728], [-0.208, 7.502, 15.656], [2.413, 9.174, 13.468], [5.768, 5.823, 19.606], [3.283, 7.275, 18.382]]}, "notes_on_the_results": {"known_limit": "Where our DFT code holds a lanthanide's 4f shell in the core, it uses pslibrary's PAW files with an added f projector. That projector was set by agreement with VASP, so a repeat in VASP isn't wholly independent. "}, "run_times": ["melt and quench of 2 cells with the learned potential PET-MAD, 64 runs (167 atoms): 2,082 to 5,155 s each on 4 vCPUs (AMD EPYC, Intel Xeon).", "r²SCAN relaxation in our DFT code, 128 runs (167 atoms): 120 to 1,335 s each on 16 vCPUs (AMD EPYC, Intel Xeon).", "HSE06 single point in our DFT code, 4 runs (167 atoms): 457 to 1,070 s each on 16 vCPUs (AMD EPYC, Intel Xeon)."]}